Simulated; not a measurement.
{"formula": "CsAgTeS3", "space_group": "P2_1/c", "property": "band gap under pressure", "method": {"name": "r²SCAN+rVV10, from cells of slightly less and more volume with the shape and atoms relaxed, at 0 K", "program": "dft", "known_error": "In our tests of r²SCAN on nine mostly stiff crystals without moments, the gap's dE/d ln V was on average 1.0 eV from the measured one and its dE/dP 7 meV per GPa, though a soft crystal's error per GPa can be many times that."}, "notes": ["The slopes leave out spin–orbit coupling, which can change them.", "The remaining notes are on the crystal's structure and ground state.", "r²SCAN+rVV10 puts Cu's and Ag's filled d levels too high, so such a compound's gap is typically 0.6 to 1.1 eV too narrow, and can close."], "caution": "Some of these results are doubtful; see the notes after them.", "structure": {"cell": {"a": 7.827, "b": 10.795, "c": 8.571, "beta": 106.09}, "sites": [["Cs", "4e", 0.0099, 0.2329, 0.3824], ["Ag", "4e", 0.4248, 0.7464, 0.4787], ["Te", "4e", 0.42, 0.0074, 0.2289], ["S", "4e", 0.2433, 0.5532, 0.9012], ["S", "4e", 0.2431, 0.5461, 0.4661], ["S", "4e", 0.3772, 0.2269, 0.2223]], "relaxed_in": "r²SCAN+rVV10", "starting_structure": "a calculated one from the Materials Cloud three-dimensional crystals database, as copied in the data set Massive Atomic Diversity"}, "values": {"gap_slope_with_pressure_meV_per_GPa": -48.5, "gap_slope_with_log_volume_eV": 0.98, "least_direct_gap_slope_with_log_volume_eV": 0.98, "hydrostatic_bulk_modulus_GPa": 20.2}, "ground_state": {"method": "r²SCAN+rVV10", "program": "dft", "energy_above_hull_meV_per_atom": 0, "band_gap_eV": 2.08, "band_gap_with_spin_orbit_eV": 2.04, "magnetic_order": "none"}, "notes_on_the_results": {"notes": ["With 2% less and more volume (steps of 0.02 in ln V), and the shape and atoms relaxed, the pressure changes by +0.43 and −0.38 GPa, which is a bulk modulus of 20.2 GPa. Each 1% of volume changes a by 0.38%, b by 0.27% and c by 0.34%, and the angles too.", "The r²SCAN+rVV10 gap changes by −20 meV when squeezed and by +20 meV when stretched, so dE/d ln V is 0.98 eV and dE/dP is −48.5 meV per GPa.", "The gap stays direct, so the least direct gap has nearly the same slope.", "A slope of under 1 eV in the volume is within the method's error, so even its sign is unsure."]}, "run_times": {"this_property": ["r²SCAN+rVV10 relaxation in a fixed cell, 7 runs (24 atoms, 60 k-points): from 19 s (1 step) to 43 s (4 steps) on 16 vCPUs (AMD EPYC), summing to 3.4 min.", "r²SCAN+rVV10 single point with band energies, 3 runs (24 atoms, 16 k-points, bands at 56 k-points): 21 to 27 s each on 16 vCPUs (AMD EPYC), summing to 74 s.", "Together these used 74 vCPU-minutes."]}}